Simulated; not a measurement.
{"formula": "TbFe3(BO3)4", "space_group": "R32", "property": "magnetic ordering temperature, exchange couplings and magnons", "method": {"name": "r²SCAN+U (U = 2.5 eV on Fe) fit to collinear orders' energies, with a classical Monte Carlo", "program": "Our DFT code and UppASD 6.0.2", "known_error": "On oxides and fluorides with a U it was mostly too low, and came within a quarter of the measured ordering temperature for 7 of 9 in our first test but only 1 of 11 in a second, where it gave 0.1 to 2 times the measured one, and it was far too high for a ferromagnetic iodide."}, "notes": ["The couplings are from the energies of collinear orders, with the relaxed crystal held. 14 runs were made, in cells of up to 40 atoms. The k-meshes have 24 to 54 points.", "The magnons are from linear spin-wave theory without anisotropy.", "The Curie–Weiss temperature is much rougher than an ordering temperature, and can have the wrong sign where couplings compete.", "A coupling's neighbours are the number of such pairs that an atom of its first site has, on average.", "With the same couplings, quantum spins S would have mean-field and Curie–Weiss temperatures (S + 1)/S times as large as these classical ones.", "With a U the couplings and magnons may still be too strong. Classical spins order too low, which can hide that in the temperature.", "The remaining notes are on the crystal's structure and ground state.", "Tb is calculated as trivalent, with its 4f electrons held in the core, so their moment and levels are left out. Its PAW file is pslibrary's, regenerated with an added f projector that was set by agreement with VASP.", "Tb's filled 4f level can really lie above the anions' bands, and narrow the gap greatly.", "In our tests on oxides, the gap in r²SCAN with a U missed measured ones by 0.5 eV on average, and was about as often too wide as too narrow.", "r²SCAN+U can choose the wrong magnetic order, or give one to a crystal that really has none."], "structure": {"cell": {"a": 9.56, "c": 7.58}, "sites": [["Tb", "3a", 0, 0, 0], ["Fe", "9d", 0.4518, 0, 0], ["B", "3b", 0, 0, 0.5], ["B", "9e", 0.5504, 0, 0.5], ["O", "9e", 0.1438, 0, 0.5], ["O", "9e", 0.4069, 0, 0.5], ["O", "18f", 0.0231, 0.8133, 0.1812]], "relaxed_in": "r²SCAN+U (U = 2.5 eV on Fe)", "starting_structure": "a calculated one from the Materials Project"}, "values": {"neel_temperature_without_4f_moments_K": 39, "mean_field_temperature_without_4f_moments_K": 73, "curie_weiss_temperature_without_4f_moments_K": -115, "model_keeps_the_order": true, "magnon_bandwidth_meV": 9.1, "fastest_magnon_speed_km_per_s": 3.5, "slowest_magnon_speed_km_per_s": 2.2, "mean_spins_with_what_they_induce_μB": {"Fe": 5.0}, "chief_couplings": [{"pair": "Fe–Fe", "distance_Å": 3.2, "neighbours": 2, "spins": "opposed", "J_meV": -7.64}, {"pair": "Fe–Fe", "distance_Å": 4.36, "neighbours": 2, "spins": "opposed", "J_meV": -0.29}, {"pair": "Fe–Fe", "distance_Å": 4.85, "neighbours": 4, "spins": "parallel", "J_meV": -1.14}, {"pair": "Fe–Fe", "distance_Å": 5.42, "neighbours": 2, "spins": "parallel", "J_meV": -0.17}, {"pair": "Fe–Fe", "distance_Å": 6.07, "neighbours": 4, "spins": "opposed", "J_meV": -1.6}, {"pair": "Fe–Fe", "distance_Å": 6.07, "neighbours": 2, "spins": "opposed", "J_meV": -1.06}, {"pair": "Fe–Fe", "distance_Å": 6.18, "neighbours": 2, "spins": "parallel", "J_meV": -0.26}]}, "ground_state": {"method": "r²SCAN+U", "program": "our DFT code", "energy_above_hull_meV_per_atom": 19, "magnetic_order_without_4f_moments": "antiferromagnetic"}, "notes_on_the_results": {"notes": ["They are fitted to E = −Σ J e·e over pairs of unit vectors, so a positive J favours parallel spins. There are 7 couplings, out to 6.2 Å, which take in those of longer bonds. The fit misses the energies by 0.10 meV per spin, where those energies span 24 meV per spin. The 4f spins of Tb are left out, since those electrons are held in the core. So these results are for the other spins alone. In the real crystal the 4f spins couple to those, which can change the order, its temperature and its magnons, most where the other spins' own couplings are weak.", "All of one atom's couplings add up to: Fe +18.9 meV. In such a sum each counts as positive where it favours this order. In the model, parallel spins lie 24 meV per spin above this order, with the structure held.", "In the model this order is stable against every small turn, so no spiral, canting or other order lies lower."]}, "run_times": {"this_property": ["Our DFT code, r²SCAN+U single point, 4 runs (spin-polarised): from 19 s (20 atoms, 54 k-points) to 40 s (40 atoms, 3×3×3 k-mesh) on 4 vCPUs (AMD EPYC), summing to 1.9 min.", "Our DFT code, r²SCAN+U single point, 10 runs (40 atoms, spin-polarised): from 14 s to 24 s (both of those: 24 k-points) on 16 vCPUs (AMD EPYC), summing to 3.1 min.", "UppASD, classical Heisenberg Monte Carlo temperature scan with the model's ground state and spin waves (6 spins and 54 couplings per cell, supercells of some thousands of spins): 18 s on 16 vCPUs (Intel Xeon).", "Together these used 62 vCPU-minutes."]}}